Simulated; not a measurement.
{"formula": "SrMn7N10", "space_group": "Pc", "property": "magnetic ground state among collinear orders", "method": {"name": "r²SCAN", "program": "dft", "known_error": "On metals of V to Ni other than oxides and halides in our tests, it told rightly whether a magnet has a net moment or is an antiferromagnet in 82 of 96, made strong magnets' net moments 14% too large on average, and gave moments to 13 of 22 that have no magnetic order. Its competing phases and elements may have used any of our builds. Put on one zero, their energies agreed within 0.13 meV per atom in nine of ten, but about one magnetic run in fifty ended in another state."}, "notes": ["The moments are spins alone, and a site's is that within a sphere whose radius is about 0.4 of its atom's shortest bond.", "A label such as Mn1 counts that element's sites, in the structure's order.", "Plain r²SCAN's moments in the antiferromagnetic metals that we tested were about right where the measured ones are large, but 1 to 2 μB too high where those are about 2 μB or less. Plain r²SCAN also gives moments, small or large, to many metals that have no magnetic order."], "caution": "Some of these results are doubtful; see the notes after them.", "values": {"magnetic_order": "antiferromagnetic", "kind_of_order_is_decided_in_this_method": true, "net_moment_μB_per_formula_unit": 0.0, "site_moments_μB": {"Mn1": [2.02, -2.02], "Mn2": [2.22, -2.22], "Mn3": [2.23, -2.23], "Mn4": [2.66, -2.66], "Mn5": [1.36, -1.36], "Mn6": [2.5, -2.5], "Mn7": [1.99, -1.99], "N2": [0.25, -0.25], "N4": [0.06, -0.06], "N5": [0.26, -0.26], "N6": [0.17, -0.17], "N8": [0.22, -0.22], "N9": [0.04, -0.04], "N10": [0.2, -0.2]}, "list_of_orders": [{"order": "the ground state's order (spins opposed in all of the Mn3–Mn5 pairs at 2.57 Å, all of the Mn2–Mn7 pairs at 2.83 Å, none of the Mn1–Mn6 pairs at 2.99 Å, all of the Mn5–Mn7 pairs at 3.29 Å, all of the Mn2–Mn5 pairs at 3.36 Å and none of the Mn1–Mn3 pairs at 3.37 Å)", "energy_meV_per_magnetic_atom": -87}, {"order": "spins opposed in none of the Mn3–Mn5 pairs at 2.57 Å, all of the Mn2–Mn7 pairs at 2.83 Å, none of the Mn1–Mn6 pairs at 2.99 Å, none of the Mn5–Mn7 pairs at 3.29 Å, none of the Mn2–Mn5 pairs at 3.36 Å and none of the Mn1–Mn3 pairs at 3.37 Å", "energy_meV_per_magnetic_atom": -60}, {"order": "spins opposed in all of the Mn3–Mn5 pairs at 2.57 Å, all of the Mn2–Mn7 pairs at 2.83 Å, all of the Mn1–Mn6 pairs at 2.99 Å, all of the Mn5–Mn7 pairs at 3.29 Å, all of the Mn2–Mn5 pairs at 3.36 Å and all of the Mn1–Mn3 pairs at 3.37 Å", "energy_meV_per_magnetic_atom": -37}, {"order": "parallel spins", "energy_meV_per_magnetic_atom": 0}]}, "structure": {"cell": {"a": 6.961, "b": 7.216, "c": 10.148, "beta": 108.04}, "sites": [["Sr", "2a", -0.0321, 0.0084, -0.0512], ["Mn", "2a", 0.0484, 0.3753, 0.2957], ["Mn", "2a", 0.2219, 0.3682, 0.6209], ["Mn", "2a", 0.3609, -0.0234, 0.7838], ["Mn", "2a", 0.4081, 0.3689, 0.934], ["Mn", "2a", 0.5398, 0.0269, 0.5994], ["Mn", "2a", 0.6001, 0.3637, 0.2368], ["Mn", "2a", 0.796, 0.3855, 0.5443], ["N", "2a", -0.004, 0.3547, 0.4637], ["N", "2a", 0.144, 0.1589, 0.2674], ["N", "2a", 0.1746, 0.4055, 0.7882], ["N", "2a", 0.3237, 0.1337, 0.6317], ["N", "2a", 0.3745, 0.444, 0.099], ["N", "2a", 0.4394, 0.1096, 0.9477], ["N", "2a", 0.6012, 0.11, 0.258], ["N", "2a", 0.5959, 0.525, 0.8991], ["N", "2a", 0.7398, 0.1629, 0.5941], ["N", "2a", 0.8041, 0.4297, 0.1691]], "relaxed_in": "r²SCAN", "starting_structure": "a calculated one from the Materials Project"}, "ground_state": {"method": "r²SCAN", "program": "dft", "energy_above_hull_meV_per_atom": 276}, "notes_on_the_results": {"notes": ["By their coarse meshes of k-points, the list's energies can be several meV off.", "The crystal's relaxation moved far from the starting structure.", "Spins are opposed in all of the Mn3–Mn5 pairs at 2.57 Å and in all of the Mn2–Mn7 pairs at 2.83 Å. The pairs that N bridges at over 140° are Mn–N–Mn at 3.29 Å (142°), all opposed; and Mn–N–Mn at 3.37 Å (147°) and 3.49 Å (142°), all parallel.", "This is the lowest state found from 70 collinear starts. The list's distances and energies, per Mn, are from rougher runs with fewer k-points, on one structure close to the final one. With the two compared states relaxed and with the full k-points, this state lies 55 meV per Mn below parallel spins. Started afresh on this state's own structure, with no atom moved, parallel spins lie 88 meV per Mn above it. So the difference depends much on the structure or on the orbitals' filling, and isn't a coupling of the spins alone. The comparison of the orders also holds a change of 0.7 μB in the size of an atom's moment, so the two states aren't just different orders of the same spins. The list leaves out further states, from −12.5 up.", "The ground state's bands, in r²SCAN, touch or overlap only slightly, and that functional can close a real gap."]}}